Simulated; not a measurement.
{"material": "amorphous Sn₅₁In₄₉ oxide", "family": "amorphous oxide semiconductors", "design": {"base": "In", "second": "Sn", "second_percent": 51, "third": null, "third_percent": 0, "fourth": null, "fourth_percent": 0}, "nominal_atomic_percent": {"In": 17.79, "O": 63.7, "Sn": 18.51}, "method": "One cell of this glass, which learned potentials quenched from the melt and DFT then relaxed. One cell's values scatter about the glass's. Springs kept the hot anions from pairing. So fast a quench leaves more disorder than a real glass has, and the composition may really crystallise or unmix. VASP then calculated the cells in r²SCAN+rVV10 at one k-point, without spin. A cell counts as relaxed if no force is over 0.15 eV/Å. A learned potential proposes how the ions follow a strain or a field, and directions in which it slides are pinned. That can leave one cell's modulus a fifth too high. The moduli are Voigt's averages, an upper bound. Neighbours are counted within 1.32 times the cation's usual distance to its three nearest anions, and their means are over the cations. The mean bond length averages each kind of bond's median. The formation energy is from the elements' crystals and molecules, whose runs had their own cutoff and k-meshes, with no correction. The electrons' responses are plain r²SCAN's. The spectrum is of independent electrons on a finer mesh, with the empty bands raised by HSE06's shift. Tauc's line is fitted where α is 30,000 to 200,000 per cm, and no gap is given where it ends well below the cells' lowest transitions. The index is at 633 nm, from ε∞ in a finite field, with that spectrum's dispersion.", "check_against_measurements": {"summary": "Against measurements on dense films and bulk glasses of oxides and oxynitrides, this method's mean error, and its root-mean-square error in a change, were: density 1% low and 5% (45 cases); Young's modulus 18% low and 21% (29 cases); index 1% high and 3% (34 cases); dielectric constant κ 3% low and 37% (76 cases); Tauc gap 13% low and 23% (31 cases, and 1 with no value). Over amorphous materials of all sorts, they were 1% high and 2% for 50 bond lengths, and 1% high and 13% for 53 coordination numbers. No formation energy or thermal conductivity was compared.", "properties": {"density": {"bar": "met", "least_change_taken_as_resolved": "12%"}, "Young's modulus": {"bar": "missed, with an error in a change of 21% (23% among films), against a bar of 11% and 64% for predicting no change", "least_change_taken_as_resolved": "26%"}, "refractive index": {"bar": "missed, with an error in a change of 4.1% among films, against a bar of 3.5% and 19% for predicting no change", "least_change_taken_as_resolved": "7%"}, "dielectric constant κ": {"bar": "missed, with an error in a change of 37% (45% among films), against a bar of 15% and 90% for predicting no change", "least_change_taken_as_resolved": "57%"}, "mean bond length": {"bar": "missed, with an error in a change of 2.7% among films, against a bar of 2% and 22% for predicting no change", "least_change_taken_as_resolved": "4%"}, "mean coordination number": {"bar": "missed, with an error in a change of 13% (15% among films), against a bar of 10% and 69% for predicting no change", "least_change_taken_as_resolved": "17%"}}}, "atoms_in_the_cell": {"In": 18, "O": 65, "Sn": 19}, "density_g_per_cm3": 6.579, "youngs_modulus_gpa": 115.69, "mean_coordination": 5.649, "mean_bond_length_angstrom": 2.104, "formation_energy_ev_per_atom": -1.783, "bulk_modulus_gpa": 109.116, "shear_modulus_gpa": 43.713, "failures": [], "structure_from_the_learned_potential": {"cubic_cell_side_angstrom": 11.059, "positions_angstrom": {"In": [[5.665, 2.379, 8.338], [10.74, 3.197, 0.821], [6.106, 8.637, 5.944], [8.497, 7.798, 8.741], [10.689, 3.175, 5.224], [7.07, 10.978, 9.575], [9.779, 4.639, 8.73], [9.542, 9.664, 0.027], [6.818, 3.97, 10.594], [4.043, 9.135, 2.817], [8.407, 6.339, 5.303], [0.364, 5.953, 3.568], [7.897, 3.521, 2.974], [4.107, 5.986, 1.658], [1.052, 10.142, 7.847], [9.958, 0.409, 3.135], [1.359, 8.277, 1.092], [2.716, 3.01, 3.329]], "O": [[1.921, 7.353, 10.356], [2.86, 4.79, 0.498], [8.703, 10.126, 1.865], [7.158, 2.674, 1.209], [9.673, 3.167, 7.203], [2.663, 1.017, 10.502], [9.944, 7.836, 5.371], [9.87, 7.687, 10.378], [6.507, 6.391, 6.246], [0.114, 5.11, 10.992], [5.191, 0.169, 8.685], [5.807, 10.673, 5.614], [0.442, 1.447, 4.216], [7.756, 8.995, 7.155], [1.459, 3.326, 6.141], [3.818, 2.376, 7.373], [7.545, 1.976, 9.2], [0.544, 9.886, 0.084], [2.102, 3.437, 9.428], [9.423, 4.506, 1.881], [6.51, 7.044, 9.03], [4.641, 8.629, 10.316], [0.442, 1.037, 8.287], [3.342, 1.214, 4.284], [10.107, 2.908, 9.89], [2.771, 7.433, 2.332], [5.778, 0.149, 0.247], [5.84, 10.362, 2.836], [4.123, 4.723, 3.344], [5.037, 2.842, 10.295], [6.339, 4.339, 8.445], [5.704, 5.647, 0.38], [9.169, 10.923, 9.485], [4.02, 5.545, 6.241], [1.361, 6.642, 5.274], [0.253, 10.18, 5.846], [2.484, 0.308, 6.606], [4.475, 8.037, 7.221], [0.925, 10.376, 2.811], [9.96, 5.112, 4.803], [8.966, 2.204, 4.246], [6.474, 1.903, 3.675], [1.875, 8.054, 7.344], [5.531, 7.959, 1.814], [4.68, 7.511, 4.453], [0.97, 4.035, 3.379], [8.557, 10.511, 4.46], [9.231, 6.268, 7.437], [3.084, 10.16, 1.17], [10.465, 1.143, 1.237], [3.632, 6.024, 8.96], [7.367, 8.019, 4.34], [0.596, 5.617, 8.241], [10.854, 7.157, 2.002], [6.093, 2.092, 6.271], [10.395, 8.804, 7.86], [4.156, 2.261, 1.832], [2.651, 9.867, 9.122], [7.089, 5.083, 4.025], [7.506, 9.066, 10.339], [7.938, 7.338, 1.334], [1.662, 2.412, 1.354], [8.756, 0.526, 6.815], [2.959, 9.394, 4.661], [8.433, 5.292, 10.279]], "Sn": [[9.554, 6.215, 0.686], [9.388, 9.667, 6.156], [4.363, 0.935, 6.036], [7.472, 1.039, 5.251], [5.335, 5.898, 7.857], [9.484, 1.596, 8.481], [5.857, 1.22, 1.924], [1.367, 0.379, 1.063], [1.868, 2.337, 7.728], [3.265, 2.857, 0.06], [1.666, 10.996, 4.676], [5.311, 5.559, 4.707], [7.304, 8.896, 2.6], [3.069, 7.565, 5.707], [1.784, 5.402, 9.887], [4.072, 10.637, 10.363], [3.263, 8.006, 8.958], [6.3, 7.529, 10.992], [0.068, 7.048, 6.888]]}}, "structure_relaxed_by_dft": {"cubic_cell_side_angstrom": 11.061, "positions_angstrom": {"In": [[5.669, 2.393, 8.332], [10.746, 3.199, 0.818], [6.114, 8.639, 5.952], [8.507, 7.802, 8.751], [10.703, 3.181, 5.226], [7.068, 10.954, 9.51], [9.782, 4.645, 8.73], [9.541, 9.69, 0.025], [6.816, 3.986, 10.589], [4.032, 9.139, 2.811], [8.413, 6.337, 5.317], [0.386, 5.955, 3.561], [7.902, 3.511, 2.967], [4.103, 5.999, 1.656], [1.033, 10.141, 7.885], [9.968, 0.405, 3.144], [1.34, 8.273, 1.086], [2.719, 2.997, 3.347]], "O": [[1.934, 7.358, 10.365], [2.865, 4.797, 0.496], [8.717, 10.119, 1.882], [7.14, 2.686, 1.198], [9.695, 3.169, 7.204], [2.665, 1.024, 10.487], [9.938, 7.851, 5.381], [9.884, 7.701, 10.396], [6.512, 6.402, 6.253], [0.117, 5.121, 10.994], [5.179, 0.164, 8.637], [5.812, 10.67, 5.612], [0.447, 1.437, 4.236], [7.751, 9.01, 7.177], [1.473, 3.328, 6.145], [3.808, 2.368, 7.396], [7.54, 1.965, 9.197], [0.546, 9.897, 0.076], [2.082, 3.441, 9.44], [9.428, 4.51, 1.884], [6.51, 7.054, 9.027], [4.65, 8.635, 10.304], [0.432, 1.041, 8.296], [3.348, 1.212, 4.325], [10.089, 2.909, 9.902], [2.747, 7.43, 2.338], [5.794, 0.171, 0.201], [5.846, 10.359, 2.807], [4.131, 4.717, 3.339], [5.02, 2.876, 10.275], [6.372, 4.345, 8.428], [5.694, 5.653, 0.362], [9.179, 10.908, 9.458], [4.023, 5.535, 6.248], [1.367, 6.653, 5.269], [0.249, 10.188, 5.867], [2.49, 0.264, 6.635], [4.47, 8.053, 7.222], [0.95, 10.378, 2.812], [9.999, 5.138, 4.842], [8.975, 2.212, 4.257], [6.496, 1.885, 3.657], [1.872, 8.054, 7.351], [5.515, 7.954, 1.809], [4.683, 7.501, 4.447], [0.973, 4.027, 3.383], [8.557, 10.519, 4.469], [9.232, 6.269, 7.442], [3.104, 10.176, 1.161], [10.464, 1.132, 1.236], [3.633, 6.024, 8.956], [7.383, 8.023, 4.343], [0.602, 5.621, 8.241], [10.845, 7.164, 2.009], [6.083, 2.103, 6.26], [10.394, 8.796, 7.875], [4.14, 2.221, 1.831], [2.65, 9.869, 9.134], [7.1, 5.074, 4.036], [7.505, 9.076, 10.348], [7.931, 7.332, 1.335], [1.656, 2.413, 1.352], [8.739, 0.534, 6.826], [2.957, 9.383, 4.665], [8.434, 5.31, 10.28]], "Sn": [[9.555, 6.219, 0.69], [9.386, 9.681, 6.172], [4.361, 0.904, 6.087], [7.47, 1.044, 5.253], [5.342, 5.899, 7.861], [9.477, 1.602, 8.488], [5.861, 1.212, 1.905], [1.38, 0.378, 1.06], [1.859, 2.341, 7.742], [3.261, 2.862, 0.06], [1.673, 10.991, 4.698], [5.315, 5.558, 4.709], [7.305, 8.888, 2.598], [3.072, 7.573, 5.713], [1.791, 5.409, 9.888], [4.078, 10.644, 10.352], [3.264, 8.01, 8.958], [6.296, 7.536, 10.989], [0.068, 7.047, 6.884]]}}, "run_times": ["melt and quench on the learned potential PET-MAD-S 1.6 (with VASP's single points, to correct its pressure), 6 runs (99 to 102 atoms): 2,643 to 7,240 s each on 16 vCPUs (AMD EPYC, Intel Xeon).", "r²SCAN+rVV10 relaxation in VASP, 6 runs (99 to 102 atoms): 523 to 2,543 s each on 16 vCPUs (AMD EPYC, Intel Xeon).", "r²SCAN response to a field in VASP, 4 runs (99 to 102 atoms): 2,006 to 3,496 s each on 16 vCPUs (AMD EPYC).", "r²SCAN+rVV10 force constants in VASP, 4 runs (99 to 102 atoms): 1,169 to 1,590 s each on 16 vCPUs (AMD EPYC, Intel Xeon).", "r²SCAN+rVV10 elastic constants in VASP, 6 runs (99 to 102 atoms): 1,419 to 2,255 s each on 16 vCPUs (AMD EPYC, Intel Xeon).", "HSE06 levels in VASP, 4 runs (99 to 102 atoms): 266 to 421 s each on 16 vCPUs (AMD EPYC, Intel Xeon).", "r²SCAN optical spectrum in VASP, 4 runs (99 to 102 atoms): 1,527 to 2,170 s each on 16 vCPUs (AMD EPYC, Intel Xeon)."]}